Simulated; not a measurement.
{"formula": "P2O3F4", "space_group": "Pcca", "property": "spin–orbit splittings at the band edges", "method": {"name": "r²SCAN with spin–orbit coupling", "program": "dft", "known_error": "In our tests on 11 semiconductors with no atom heavier than tellurium, r²SCAN's split-off energies were typically 5% under the measured ones (in Carrier and Wei, arXiv:cond-mat/0403409), while its gaps are usually too narrow, and its spin splittings have had only one test against measurement (Sakano et al., arXiv:1205.3005)."}, "notes": ["The bands, and so the gap, were made self-consistent with spin–orbit coupling, with no atom moved.", "The crystal has an inversion, which with time reversal keeps every level twofold, so no band's spins are split.", "The remaining notes are on the crystal's structure and ground state.", "In a crystal of molecules, the gap in r²SCAN+rVV10 was typically 35 to 45% narrower than by G₀W₀ in our tests."], "values": {"r²SCAN_gap_without_the_coupling_eV": 6.61, "r²SCAN_gap_with_the_coupling_eV": 6.61, "valence_top_at": "Γ", "conduction_bottom_at": "Γ", "valence_spin_splitting_meV": 0, "valence_spin_splitting_coefficient_α_eV_Å": 0, "conduction_spin_splitting_meV": 0, "conduction_spin_splitting_coefficient_α_eV_Å": 0}, "structure": {"cell": {"a": 12.048, "b": 6.379, "c": 6.247}, "sites": [["P", "8f", 0.1017, 0.1911, 0.1163], ["O", "4c", 0, 0.2742, 0.25], ["O", "8f", 0.1135, 0.0311, 0.5767], ["F", "8f", 0.0917, 0.3323, 0.9196], ["F", "8f", 0.1983, 0.2969, 0.2318]], "relaxed_in": "r²SCAN+rVV10", "starting_structure": "a measured one from the Crystallography Open Database"}, "ground_state": {"method": "r²SCAN+rVV10", "program": "dft", "energy_above_hull_meV_per_atom": 2, "magnetic_order": "none"}, "notes_on_the_results": {"notes": ["Without the coupling, neither edge is a threefold level that lies clear of the other bands, so no split-off energy is given.", "The remaining notes are on the crystal's structure and ground state.", "Its volume ends 7% smaller than in the measured structure from which it began. The calculation leaves out thermal and zero-point expansion."]}, "run_times": {"this_property": ["r²SCAN single point (36 atoms, 18 k-points): 20 s on 4 vCPUs (Intel Xeon).", "r²SCAN single point (36 atoms, 72 k-points): 10 s on 16 vCPUs (AMD EPYC).", "r²SCAN single point with band energies (36 atoms, 18 k-points, bands at 57 k-points): 15 s on 16 vCPUs (AMD EPYC).", "r²SCAN single point with band energies (36 atoms, 18 k-points, bands at 4 k-points): 21 s on 4 vCPUs (Intel Xeon).", "r²SCAN+SOC single point with band energies (36 atoms, 18 k-points, with a search for the band edges over many further k-points): 28 s on 16 vCPUs (AMD EPYC).", "Together these used 17 vCPU-minutes."]}}